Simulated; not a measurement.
{"material": "amorphous Ge₃₅Sn₁₅Te₃₅Se₁₅", "nominal_atomic_percent": {"Ge": 35.0, "Se": 15.0, "Sn": 15.0, "Te": 35.0}, "how_its_cells_were_made": "A learned potential (a NEP) cooled 6 melts of about 100 atoms (starting temperature 1200 K) at 0.7 to 2.1 K/ps, under 0.3 GPa, and another, PET-MAD, annealed them. VASP, in r²SCAN+rVV10 without spin, then relaxed each glass's atoms and volume at 0 K. The melts were cooled under a load, which was chosen to bring six trial glasses near their measured densities. So fast a quench leaves more disorder than a real glass has, and the composition may really crystallise or unmix.", "cell": "Number 4 of 6. One cell's values scatter about the glass's.", "atoms_in_the_cell": {"Ge": 35, "Se": 15, "Sn": 15, "Te": 35}, "structure": {"method": "A learned potential's quench, last relaxed in r²SCAN+rVV10 by our DFT code.", "cubic_cell_side_angstrom": 14.408, "positions_angstrom": {"Ge": [[7.75, 6.8, 4.22], [9.45, 13.52, 0.42], [5.72, 6.45, 0.55], [11.41, 14.39, 9.14], [1.58, 11.84, 4.53], [0.91, 1.63, 9.99], [13.23, 9.39, 11.88], [9.82, 6.44, 7.93], [6.64, 2.67, 3.77], [12.02, 11.43, 5.68], [10.12, 11.69, 13.31], [13.41, 14.0, 12.53], [0.42, 4.59, 4.62], [5.67, 12.39, 9.9], [1.62, 5.04, 6.88], [0.92, 5.42, 0.93], [1.5, 8.85, 8.9], [3.93, 9.28, 8.57], [8.98, 4.41, 0.58], [5.72, 5.37, 7.55], [10.68, 4.17, 4.32], [13.51, 5.92, 10.55], [6.41, 10.35, 13.39], [12.87, 0.9, 6.19], [12.66, 7.77, 5.95], [5.5, 7.8, 7.33], [13.65, 9.0, 7.88], [9.38, 9.92, 2.56], [7.71, 13.74, 9.09], [4.09, 14.37, 9.9], [2.88, 1.74, 4.07], [14.2, 6.96, 4.21], [9.27, 12.49, 2.72], [5.64, 9.76, 10.35], [11.21, 5.51, 11.71]], "Se": [[13.89, 10.59, 4.14], [3.22, 10.78, 3.01], [9.2, 12.75, 7.47], [13.22, 11.31, 7.93], [14.13, 6.79, 12.78], [5.45, 4.72, 9.8], [5.91, 8.38, 5.05], [1.04, 10.14, 10.86], [5.6, 8.26, 12.41], [12.33, 8.16, 9.79], [4.53, 1.27, 11.89], [8.26, 10.82, 11.99], [11.0, 1.9, 7.45], [2.01, 4.38, 2.86], [4.4, 11.63, 13.1]], "Sn": [[13.19, 3.46, 0.87], [7.09, 2.59, 10.77], [9.14, 0.59, 5.75], [9.24, 7.04, 1.37], [2.43, 13.99, 0.49], [2.95, 9.94, 0.25], [13.14, 12.26, 1.89], [5.42, 13.25, 1.51], [3.31, 7.98, 3.02], [2.6, 3.19, 11.67], [1.28, 13.51, 6.93], [4.08, 1.85, 7.85], [7.61, 6.4, 11.28], [2.2, 7.84, 12.37], [7.54, 10.84, 6.12]], "Te": [[9.97, 7.53, 12.92], [7.57, 8.74, 8.74], [4.7, 1.79, 2.03], [11.71, 5.92, 2.49], [0.49, 7.96, 1.85], [10.85, 3.44, 13.32], [9.04, 2.48, 2.39], [6.8, 10.14, 1.48], [10.48, 8.98, 5.27], [5.87, 5.21, 3.03], [1.61, 13.44, 10.09], [11.37, 10.07, 0.68], [11.79, 11.89, 11.3], [0.96, 1.83, 13.72], [1.02, 14.22, 3.11], [8.06, 4.96, 6.3], [0.74, 11.73, 14.03], [6.8, 4.36, 13.46], [9.34, 0.29, 10.89], [2.01, 7.68, 5.64], [11.21, 13.84, 3.93], [9.61, 4.45, 9.84], [2.39, 6.54, 9.73], [3.98, 14.33, 5.75], [7.04, 1.69, 7.93], [12.15, 5.4, 6.89], [4.05, 4.16, 5.9], [0.73, 2.17, 7.39], [12.97, 2.66, 4.07], [7.26, 0.11, 13.97], [7.08, 13.2, 4.02], [3.28, 5.5, 14.03], [11.84, 0.31, 0.3], [4.86, 11.57, 7.45], [12.8, 1.73, 10.8]]}}, "density": {"method": "The volume that VASP's r²SCAN+rVV10 gave after the learned potential's quench.", "known_error": "It was about 4% under the measured density in 32 chalcogenide glasses and films.", "g_per_cm3": 5.54}, "thermal_conductivity": {"method": "Calculated by the harmonic theory of Allen and Feldman, in r²SCAN+rVV10 without spin, by our plane-wave PAW DFT code. That relaxed the cell's atoms again at its volume, to 0.003 eV/Å, and found its force constants by perturbation theory, at 300 eV and Γ. They were interpolated to 4×4×4 wavevectors, with the long-ranged forces of the Born charges. A mode's diffusivity sums its couplings to the others by the heat flux, and we gave that sum's delta function a Gaussian's standard deviation of 0.33 meV, which is four spacings of the lower half of the modes. The modes have Bose–Einstein statistics, and the structure is frozen at every temperature. Anharmonicity, the long free paths of sound waves, any electrons' heat and a film's interfaces are left out.", "known_error": "It usually reads low, and it failed its check on changes. For about 35 chalcogenide glasses and films at room temperature, it gave a median of about 0.75 of the measured value, and 0.6 to 1.15 for eight in ten. Most bulk selenides read about 0.7, as did Ge₂Sb₂Te₅, the best-measured film, while one laboratory's films and two Te-rich glasses mostly read high. It followed the changes among bulk Ge–Ga–Se glasses, but among like tellurides it did worse than assuming none. Other temperatures are unchecked, and many such glasses soften or crystallise below 600 K.", "at_300_k_w_per_m_k": 0.182, "along_x_y_and_z_at_300_k_w_per_m_k": [0.184, 0.175, 0.187], "by_temperature_w_per_m_k": {"100 K": 0.167, "150 K": 0.176, "200 K": 0.179, "250 K": 0.181, "300 K": 0.182, "400 K": 0.183, "500 K": 0.183, "600 K": 0.183}}, "dielectric_response": {"method": "Perturbation theory in r²SCAN+rVV10 by our DFT code, on one shifted k-point, with the ions' part from the harmonic modes at Γ. One soft mode can dominate that part in a cell.", "known_error": "These weren't checked against measurements, and defect levels in a quenched cell's gap can inflate them. In 99 chalcogenide cells the electronic constant was a median 6% above that of a method in VASP, and the static one 9%. In this cell, the program warned that the k-points may be too few for this response.", "electronic_dielectric_constant": 19.1, "static_dielectric_constant": 37.1, "mean_born_charges_e": {"Ge": 2.07, "Se": -2.79, "Sn": 3.42, "Te": -2.34}}, "notes_on_the_results": {"remarks": ["1 of the 6 melts showed Bragg peaks at first, and ended amorphous only when cooled again, faster."]}, "run_times": ["r²SCAN+rVV10 relaxation, perturbation theory with a field and Allen–Feldman sums in our DFT code (100 atoms): 1,108 s on 16 vCPUs (AMD EPYC)."]}